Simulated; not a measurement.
{"film": "amorphous InGaZnO₄ of low density (4.75 g/cm³)", "defect": "one F in place of an O", "series": "F atoms in place of O in amorphous InGaZnO₄ of low density (4.75 g/cm³), from site to site", "method": "Plane-wave PAW DFT in our DFT code, at the one k-point (¼, ¼, ¼) and at the film's own fixed lattice. r²SCAN found the structures, with the middle of a smooth cutoff at 330 eV in the searches and then at 540 eV. HSE06, DD-PBE0 and HISS are single points at those structures, at 510 eV. DD-PBE0 has 1/ε∞ = 0.337 of exact exchange, by the film's calculated ε∞, and HISS is a double range-separated hybrid. An even number of electrons was relaxed without spin, and then tested for a lower magnetic state in r²SCAN, but not in the hybrids. \"HSE06, relaxed\" is no single point, but has each structure converged again in HSE06. At each charge DFT relaxed starting structures about the site. Where a first round of those gave a form of the wanted sort, with an even number of electrons, a learned potential proposed more. The lowest form of that sort was taken, which needn't be the lowest in the cell. Where hops were searched, it then settled, step by step, into any lower minimum that it reaches with its charge kept, either over less than 0.2 eV or, if that minimum is no hop away, by a way no higher than its lowest hop. The film wasn't annealed about it. At +1 it's the ion F⁻ at the chosen O's site, or within 2.5 Å of it. At −1, r²SCAN searched for a form that traps two further electrons on metals, of which one lies within 4.2 Å of that site or of the ion. Where there is none, or the level (+1/−1) lies over the conduction edge, it's a shallow donor as far as this search shows, and any such trap is at most metastable. Its starts had the ion at or beside its site, so that form and level are for an ion that has had no time to diffuse away. Parting into a neutral vacancy and a distant ion is often lower, and is estimated apart, where both were calculated. That adds the vacancy's formation energy to that of the added ion that is its cell's lowest in r²SCAN, with no interaction or barrier. Charge 0 wasn't searched, since all three traps of one electron that we tested gave it to the band in a larger cell. A formation energy has the Fermi level at the same method's conduction edge, counts F from ½F₂ and O from ½O₂ at rest, and has Kumagai and Oba's correction for a charge's images. A level (q/q′) is the Fermi level at which those charges' lowest forms tie. Unless they say otherwise, levels are counted from the same method's conduction edge in the perfect cell, with its atoms at rest, so a positive one is in the band. The valence edge is that cell's highest filled level, and a level under it means that the holes would rather be in the band. Two charges' forms may lie at different places, and what is calculated from both then includes the energy of that move. The edges are from a 2×2×2 mesh through Γ. Electrons that spread over more than a quarter of the atoms are the band's, and give no value. Atoms' charges and spins, lengths and harmonic wavenumbers are r²SCAN's, the last with all but the defect's own atoms held. A free energy adds the ideal gases, those atoms' modes and an O₂'s spin states, less the chosen O's three modes for each O of the film that those atoms include or replace, and no other change in the film's vibrations or edges. To see whether the glass itself had relaxed, each of r²SCAN's forms was undone and relaxed, which can miss a gain. A form one hop away wasn't, and may include one. It's the end of a hop that was recorded, and others may end lower. In, Ga and Zn count as bonded to O, F or N within 2.65, 2.35 and 2.5 Å, and to Cl within 0.35 more. Two anions are bonded within 2.1 Å, or 2.3 with Cl. A metal's count of O leaves out an added O₂. Its bond to O is broken or made if it passes that length by 0.15 Å on both sides. Coordinates are in Å from the middle of the defect's anions, or from the O that has most of a lone hole, as are a form's distances to the chosen site and to other forms. The film's change leaves out any atom that is added or taken out, with its bonds.", "film's_making": "The film is modelled by 8 cubic, periodic and stoichiometric cells of 168 atoms, with no surface and no hydrogen of their own. A learned potential cooled each from a melt, at 10 K/ps from 1,900 to 700 K, in a swollen box that it then released, which left it less dense, with wider voids. r²SCAN relaxed the cells to zero pressure, though a cube keeps a shear stress of about 1 GPa, and aged them: it put a vacancy (neutral, and +2) or a proton at each O, or a hydride beside each metal atom, relaxed, undid that and relaxed again, and kept any form that was over 0.04 eV lower with no O–O or metal–metal bond. A wider search can still find lower ones. A sputtered or ALD film isn't made so, and its structure may differ.", "known_errors": "At 30 sites of ten such defects in three compositions, r²SCAN's search was repeated with up to twice the starts and other random shakes. Of their 55 forms, 51 kept their energy within 0.05 eV. The other four differed by 0.3 to 0.5 eV (20 to 35% of r²SCAN's mean gap), two each way, so a search can miss a lower form. The two that fell were among the five traps beside F or Cl, so the level (+1/−1) may well be too high, there by 0.15 eV. In cells four times as large, relaxed again in r²SCAN at the lower cutoff and with no new search, 55 formation energies moved by 0.13 eV, and 39 levels by 0.12 (root mean squares; both about 9% of that gap). Those of charged added O, of two holes and of two trapped electrons moved by up to 0.5. At the same structures, 16 r²SCAN levels differed in VASP by 0.04 eV, and 47 formation energies by 0.08 (root mean squares; 3 and 6% of that gap). From each method's conduction edge, 27 two-electron levels of added O, and of N, F or Cl in an O's place, lay on average 0.60 eV higher in r²SCAN than in the RPA with G₀W₀'s edge, and 0.42 higher in HSE06 (20 and 14% of G₀W₀'s gap). DD-PBE0's and HISS's differed from the RPA's by 2 and 4% of it (root mean squares).", "lab_check": "No energy or level of this defect in an amorphous film was compared with a measurement, so those and their trends with composition are unchecked. In crystals, the enthalpies of making ZnF₂ and GaF₃ from their metals' oxides and F₂, with O₂ given off, were compared with measured ones, at 298 K and with r²SCAN's harmonic modes. HSE06's were 2.5% off (0.05 eV for each F; a root mean square), within our bar of 0.2 eV, r²SCAN's and DD-PBE0's 3%, and HISS's 6%. In crystalline In₂O₃ and ZnO, r²SCAN's search found no form that traps further electrons. That agrees with measured films of In₂O₃ and (Mg,Zn)O, in which F is a shallow donor, though most of their F gives no carrier. HSE06's gap of amorphous InGaZnO₄ is 21% under measured ones, and DD-PBE0's and HISS's are 8 to 9% over.", "cell": {"atoms": "In24 Ga24 Zn24 O96", "side_Å": 13.77, "film's_density_g/cm³": 4.75}, "site": "cell 5, site 150 (In2Ga), an O that was chosen at random, apart from its cell's others", "that_O_in_the_perfect_film": {"its_metals_(and_how_many_O_each_has)": "Ga at 1.82 Å (4 O), In at 2.06 Å (5 O), In at 2.11 Å (5 O)", "Bader_charge_e": -1.29, "electron's_potential_energy_over_the_mean_at_O_eV": 0.25, "atoms_within_3.5_Å_of_it_xyz": "O 0.00 0.00 0.00; Ga -0.47 0.91 -1.50; In -0.46 -1.75 0.98; In 2.01 -0.41 -0.47; O 0.84 -0.01 -2.54; O 1.73 -1.84 1.10; O -1.20 -0.61 2.59; O -1.14 2.42 1.26; O 0.29 2.58 -1.44; O -2.24 0.92 -1.88; O 2.93 1.35 -0.17; Ga -1.51 1.18 2.63; O -1.59 -2.85 -0.42"}, "cell's_gap_eV": {"r²SCAN": 1.6, "HSE06": 2.72, "DD-PBE0": 4.27, "HISS": 3.61, "HSE06, relaxed": 2.77}, "calculated_static_permittivity_in_the_correction": 8.0, "charges": [{"charge": "+1", "starting_structures": "23", "it_is": "a fluoride ion", "its_anions": [{"atom": "F", "its_metals_(and_how_many_O_each_has)": "Ga at 1.93 Å (3 O), In at 2.19 Å (4 O), In at 2.33 Å (4 O)", "Bader_charge_e": -0.79}], "from_the_chosen_site_Å": 0.17, "film's_change": {"furthest_move": "O by 0.25 Å"}, "atoms_within_3.5_Å_xyz": "F 0.00 0.00 0.00; Ga -0.32 0.96 -1.65; In -0.35 -1.89 1.05; In 2.22 -0.48 -0.50; O 1.02 -0.10 -2.38; O 1.77 -1.84 1.04; O -0.97 -0.67 2.62; O -0.96 2.34 1.37; O 0.42 2.56 -1.30; O -2.09 0.83 -1.85; O 2.97 1.31 -0.11; O -1.47 -2.87 -0.38; Ga -1.35 1.12 2.74", "its_own_atoms'_wavenumbers_cm⁻¹": [455, 269, 202], "formation_energy_eV": {"r²SCAN": -0.8, "HSE06": -0.57, "DD-PBE0": 0.03, "HISS": -0.25, "HSE06, relaxed": -0.52}, "of_which_the_images'_correction_in_r²SCAN_eV": 0.16, "to_add_for_a_free_energy_eV": {"against": "1 bar of F₂ and 0.2 bar of O₂", "100 °C": -0.07, "250 °C": -0.09, "400 °C": -0.12}}, {"charge": "−1", "starting_structures": "38, of which 22 shared their charge with a band, or had no bond to hold it", "it_is": "a fluoride ion, with two electrons trapped near it", "its_anions": [{"atom": "F", "its_metals_(and_how_many_O_each_has)": "Ga at 1.96 Å (4 O), In at 2.29 Å (4 O)", "Bader_charge_e": -0.81}], "trapped_electrons": {"of_the_highest_filled_level": "Ga with 3 O has 21% (and gains 0.63 e), In with 4 O has 17% (and gains 0.47 e)", "closest_of_those_metals": "Ga–In at 2.80 Å, against 3.64 in the perfect film"}, "from_the_chosen_site_Å": 1.84, "film's_change": {"furthest_move": "Ga by 0.49 Å"}, "atoms_within_3.5_Å_xyz": "F 0.00 0.00 0.00; Ga 1.46 1.29 0.27; In 1.11 -1.19 -1.62; O 2.08 0.56 -1.36; O 0.98 1.26 2.07; O 0.50 -2.68 -0.23; Ga -1.72 -0.17 -2.21; In -1.66 -2.30 -0.39; O -2.43 1.52 0.07; O 0.57 2.83 -0.52; O -0.91 1.52 -2.47; O -2.39 -1.39 1.39; Ga -2.74 0.39 1.52; Zn 0.97 1.93 -2.34; Ga -1.29 2.98 -0.22", "its_own_atoms'_wavenumbers_cm⁻¹": [372, 286, 172], "trapped_electrons'_Kohn–Sham_level_from_the_conduction_edge_eV": {"r²SCAN": -0.47, "HSE06": -1.04, "DD-PBE0": -2.29, "HISS": -1.48, "HSE06, relaxed": -1.12}, "formation_energy_eV": {"r²SCAN": 0.55, "HSE06": 0.48, "DD-PBE0": 0.06, "HISS": 0.59, "HSE06, relaxed": 0.45}, "of_which_the_images'_correction_in_r²SCAN_eV": 0.14, "to_add_for_a_free_energy_eV": {"against": "1 bar of F₂ and 0.2 bar of O₂", "100 °C": -0.08}}], "between_the_charges'_forms_in_r²SCAN_Å": {"+1 and −1": 1.9}, "levels_from_the_conduction_edge_eV": {"(+1/−1)": {"r²SCAN": 0.68, "HSE06": 0.52, "DD-PBE0": 0.01, "HISS": 0.42, "HSE06, relaxed": 0.48}}, "stablest_of_these_charges_at_the_conduction_edge,_before_any_hop": {"r²SCAN": "+1", "HSE06": "+1", "DD-PBE0": "+1", "HISS": "+1", "HSE06, relaxed": "+1"}, "those_methods_agree_on_it": true, "formation_energy_of_this_site's_bare_vacancy,_before_any_settling_elsewhere,_by_charge_eV": {"+2": {"r²SCAN": 3.66, "HSE06": 3.87, "DD-PBE0": 5.17, "HISS": 4.7, "HSE06, relaxed": 3.93}, "0": {"r²SCAN": 3.46, "HSE06": 3.32, "DD-PBE0": 3.56, "HISS": 3.87, "HSE06, relaxed": 3.32}}, "energy_of_filling_it_from_½F₂,_with_electrons_at_the_conduction_edge_eV": {"from charge 0 to +1": {"r²SCAN": -4.26, "HSE06": -3.88, "DD-PBE0": -3.53, "HISS": -4.11, "HSE06, relaxed": -3.84}, "from charge +2 to +1": {"r²SCAN": -4.46, "HSE06": -4.43, "DD-PBE0": -5.14, "HISS": -4.95, "HSE06, relaxed": -4.45}}, "if_it_parts_into_that_vacancy_and_a_distant_ion": {"added_ions_compared_in_this_cell": 2, "formation_energy_of_the_lowest_at_−1_eV": {"r²SCAN": -3.53, "HSE06": -3.45, "DD-PBE0": -4.16, "HISS": -4.02, "HSE06, relaxed": -3.48}, "its_sum_with_the_neutral_vacancy's_eV": {"r²SCAN": -0.07, "HSE06": -0.13, "DD-PBE0": -0.6, "HISS": -0.16, "HSE06, relaxed": -0.16}, "that_sum_over_the_searched_form_at_−1_eV": {"r²SCAN": -0.62, "HSE06": -0.61, "DD-PBE0": -0.66, "HISS": -0.74, "HSE06, relaxed": -0.61}, "level_(+1/−1)_with_that_sum,_from_the_conduction_edge_eV": {"r²SCAN": 0.36, "HSE06": 0.22, "DD-PBE0": -0.32, "HISS": 0.05, "HSE06, relaxed": 0.18}}, "notes": ["At charge −1, in r²SCAN, the highest filled level lies within 0.55 eV of the conduction edge, so in a larger cell the band may take its electrons.", "At charge −1 the ion lies 1.8 Å from its site, so that form may be better seen as an added ion near a neutral vacancy.", "In r²SCAN, HSE06, DD-PBE0, HISS and relaxed HSE06 it's a shallow donor here, unless the ion can leave its site behind, and this form at −1 is at most metastable."], "note_on_the_runs": "A run of rough relaxations has up to four, with the time of all and the steps of the longest.", "run_times": ["rough r²SCAN relaxations of a search, in our DFT code, 21 runs (168 atoms): 153 to 2,390 s each on 4 vCPUs (AMD EPYC, Intel Xeon).", "relaxations with a learned potential, and not DFT (168 atoms): 9 s on one shared H100.", "r²SCAN relaxation and single point, in our DFT code, 3 runs (168 atoms): 190 to 332 s each on 8 vCPUs (AMD EPYC, Intel Xeon).", "single points in HSE06, DD-PBE0, HISS, with the search for lower states, in our DFT code, 2 runs (168 atoms): 47 to 76 s each on one H100.", "HSE06 relaxation and single point, in our DFT code, 2 runs (168 atoms): 25 to 26 s each on one H100.", "r²SCAN force constants by finite differences, in our DFT code, 3 runs (168 atoms): 255 to 645 s each on 8 vCPUs (AMD EPYC, Intel Xeon).", "the molecule F₂ in each method, with its modes, in our DFT code (2 atoms): 210 s on 8 vCPUs (Intel Xeon).", "the molecule O₂ in each method, in our DFT code (2 atoms): 75 s on one H200.", "rough r²SCAN relaxations of a search, in our DFT code (168 atoms): 52 s on 8 vCPUs (AMD EPYC).", "single points in HSE06, DD-PBE0, HISS, with the search for lower states, in our DFT code (168 atoms): 49 s on one H200.", "HSE06 relaxation and single point, in our DFT code (168 atoms): 31 s on one H200.", "single points in r²SCAN, HSE06, DD-PBE0, HISS, with the search for lower states, in our DFT code (168 atoms): 198 s on one H200.", "single points in HSE06, with the search for lower states, in our DFT code (168 atoms): 40 s on one H200."]}